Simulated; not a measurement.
{"property": "formation energy and charge levels of a defect in a 2D semiconductor or insulator", "host": "monolayer MoS₂ (2H)", "formula": "MoS2", "defect": "an adatom of Te", "symbol": "Te_ad", "series": ["Adatoms on monolayer MoS₂, with what is put in changing", "Monolayers with Te as an adatom, with the host changing"], "method": "Plane-wave PAW DFT in our DFT code, on a free-standing monolayer that repeats only in its plane, with no symmetry and no vibrations. r²SCAN+rVV10 made 74 rough relaxations in a cell of 48 sites at one k-point, from different sites, remade bonds, random moves and net spins, and from the lowest neutral shapes among 120 relaxations in the learned potential PET-MAD and in another. r²SCAN+rVV10 relaxed the lowest few at each charge in the main cell of 108 sites at Γ, and HSE06, which has no dispersion here, relaxed the lowest few of those, and each charge's shape at the next. r²SCAN+rVV10 also tried HSE06's lowest. rev-vdW-DF2 relaxed only r²SCAN+rVV10's lowest, or failing that HSE06's. Each of these three functionals has its own lattice, which is held. Forces were brought under 0.025 eV/Å. The charges from −2 to +2 were tried. The screened hybrid is a single point on HSE06's structure. It is r²SCAN with a share of exact exchange that follows the sheet's calculated screening, from 6% at short range to 100% at long range. Spin–orbit coupling is only in the values that name it, which are single points with any moment along the normal. Each listed charge's lowest state in the main cell was tested by our DFT code's search for lower electronic states. A charged cell is corrected to a lone defect by our own form of the dielectric-slab correction (after Komsa and others, Phys. Rev. X 4, 031044), with r²SCAN+rVV10's static polarisabilities and the far atoms' potentials.", "lab_check_and_known_error": "This kind missed its lab check for levels, sites and ionisation energies, and passed it for the type of doping. The levels were measured by tunnelling in Mo and W dichalcogenides on substrates, while these sheets are free, and are themselves uncertain by 0.1 to 0.35 eV. With spin–orbit shifts added, HSE06's one-electron levels missed 21 measured depths by 0.30 eV on average (14% of the gap, against a mark of 10%), mostly by being shallower, and ordered 87% of clearly different pairs rightly. Its charge transition levels missed 12 by 0.29 eV (15%), the screened hybrid's by 0.27 (14%), and both ordered only 55% rightly. HSE06 had the measured type of doping in 24 of 26 cases, and the site, shape or spin in 10 of 14, some of them measured on thicker crystals, and two hosts' ionisation energies missed by 3% on average. Before doubtful measurements were set aside those were 25 of 29, 10 of 15 and, for three hosts, 6%. No formation energy was checked against a measurement. In r²SCAN+rVV10, and mostly in Mo and W dichalcogenides, a cell about twice as large moved formation energies and levels by 0.02 eV on average (under 1% of the mean energy or gap), though a shallow carrier's can move by 0.2. In that functional VASP repeated 49 formation energies to 0.02 eV on average (0.7% of their mean size), and 99 levels to under 0.01 eV (0.3% of the gap). In 59 cases from across this kind, a search with three times the starts found an HSE06 state that was over 0.1 eV lower (4% of a typical gap) at 10 of 195 charges, by up to 0.85 eV, though at none in a Mo or W dichalcogenide.", "definitions": "A defect counts as named while its guests stay near their sites and no other atom leaves its own by most of a bond. Other defects of the same atoms, such as swaps, weren't searched in full. Charge transition levels are thermodynamic, between the lowest shapes and spins found at each charge, and include the weakly screened energy of charging a sheet in vacuum. Of the band gaps, only the screened hybrid's and G₀W₀'s have that energy too, so a level just beyond another method's edge (a negative depth) can be inside a free sheet's gap. The screened hybrid's depths can be a few tenths of an eV too large, as its gap is mostly wider than G₀W₀'s and lacks spin–orbit coupling. A substrate or a dielectric would narrow the gap, and make donors and acceptors shallower. A carrier spreads over the cell if its mean weight on the outer half of the atoms is over 60% of that on all. A charge that is only such a carrier isn't counted, and a method that doesn't hold a charge has no value for its levels. A defect that is positive at mid-gap acts as a donor, and one that is negative as an acceptor, while a neutral one may still be a deep trap. There two charges are given where a level lies within 0.1 eV, and a neutral defect's spread carrier counts as given up. The screening length is 2π times the in-plane polarisability. One-electron levels are Kohn–Sham eigenvalues above that method's valence band, aligned by the far atoms with no charge correction. They're among the ten bands on either side of the last filled one, less those that spread over the cell. Without spin or spin–orbit coupling each holds two electrons. HSE06's solid reservoirs have r²SCAN+rVV10's cells, which are scaled to its own minimum unless they hold layers, chains or molecules. In a limit that is rich in one of the host's elements, the monolayer sets the other's, and no further compound is considered. A method in which the monolayer is unstable against its elements has no such limits. Heights count from the bent sheet, and nearest atoms are in Å from the defect's middle, with z along the normal. Moments are Hirshfeld's. A small v is a vacancy.", "notes": ["At the charge +2, HSE06 didn't hold a further hole at the defect.", "In HSE06 the level to the charge -2 lies well inside the conduction band, and isn't listed.", "In HSE06 the charge +1 is stable over less than 0.15 eV, which is within the method's error."], "host_values": {"lattice_constants_Å": {"HSE06": [3.15], "r²SCAN+rVV10": [3.172], "rev-vdW-DF2": [3.17]}, "bonds_in_HSE06_Å": {"Mo–S": [2.39]}, "band_gap_eV": {"HSE06": 2.22, "screened hybrid": 2.75, "r²SCAN+rVV10": 1.77, "rev-vdW-DF2": 1.73, "r²SCAN+rVV10 with spin–orbit coupling": 1.73, "G₀W₀ from r²SCAN, on HSE06's structure": 2.49}, "valence_band_from_the_vacuum_eV": {"HSE06": -6.38, "screened hybrid": -6.66, "r²SCAN+rVV10": -6.16, "rev-vdW-DF2": -6.16, "r²SCAN+rVV10 with spin–orbit coupling": -6.12}, "static_screening_length_in_r²SCAN+rVV10_Å": 42.2, "formation_energy_eV_per_formula_unit": {"HSE06": -2.92, "r²SCAN+rVV10": -2.78, "rev-vdW-DF2": -2.68}}, "formation_energy_when_neutral_eV": {"from solid Te (P3_121)": {"HSE06": 1.5, "r²SCAN+rVV10": 1.46, "rev-vdW-DF2": 1.42}}, "energy_released_as_the_free_neutral_atom_joins_the_sheet_eV": {"HSE06": 0.68, "r²SCAN+rVV10": 1.04, "rev-vdW-DF2": 1.23}, "charge_with_the_Fermi_level_at_mid_gap": {"HSE06": "0", "screened hybrid": "0", "r²SCAN+rVV10": "0", "rev-vdW-DF2": "0"}, "charges_stable_within_the_gap": {"HSE06": [1, 0], "screened hybrid": [1, 0]}, "charge_transition_levels": [{"transition": "(+1/0)", "from_the_vacuum_eV": {"HSE06": -6.34, "screened hybrid": -6.37, "r²SCAN+rVV10": -6.34, "rev-vdW-DF2": -6.35, "r²SCAN+rVV10 with spin–orbit coupling": -6.25}, "above_the_valence_band_eV": {"HSE06": 0.04, "screened hybrid": 0.29, "r²SCAN+rVV10": -0.18, "rev-vdW-DF2": -0.19, "r²SCAN+rVV10 with spin–orbit coupling": -0.12}, "below_the_conduction_band_eV": {"HSE06": 2.19, "screened hybrid": 2.46, "r²SCAN+rVV10": 1.95, "rev-vdW-DF2": 1.92, "r²SCAN+rVV10 with spin–orbit coupling": 1.85}}, {"transition": "(0/-1)", "from_the_vacuum_eV": {"HSE06": -3.75, "screened hybrid": -3.85, "r²SCAN+rVV10": -3.93, "rev-vdW-DF2": -4.08, "r²SCAN+rVV10 with spin–orbit coupling": -3.94}, "above_the_valence_band_eV": {"HSE06": 2.63, "screened hybrid": 2.8, "r²SCAN+rVV10": 2.23, "rev-vdW-DF2": 2.08, "r²SCAN+rVV10 with spin–orbit coupling": 2.19}, "below_the_conduction_band_eV": {"HSE06": -0.4, "screened hybrid": -0.05, "r²SCAN+rVV10": -0.46, "rev-vdW-DF2": -0.36, "r²SCAN+rVV10 with spin–orbit coupling": -0.46}}], "agreement_of_the_methods": "HSE06, r²SCAN+rVV10 and rev-vdW-DF2 agree on the sign of the formation energy from the elements, and span 0.08 eV, or 5% of the largest. HSE06, screened hybrid, r²SCAN+rVV10 and rev-vdW-DF2 agree on its charge at mid-gap. From the vacuum, the 4 functionals' (+1/0) levels span 0.03 eV, or 1% of HSE06's gap. From the vacuum, the 4 functionals' (0/-1) levels span 0.33 eV, or 15% of HSE06's gap.", "states": [{"charge": 1, "method": "HSE06", "net_spin_μB": 1, "structure": "One Te lies 2.33 Å beyond the sheet's outer plane of atoms, in line with a site of S along the normal, with 1 S at 2.38 Å.", "largest_moments_μB": ["Te 0.82", "Mo 0.07"], "Bader_charges_e": ["Te +0.48"], "one_electron_levels_in_the_gap_eV": {"HSE06": ["1.81: up, empty, 35% on S, 34% on Te, 31% on Mo", "0.48: down, empty, 72% on Te, 15% on S, 13% on Mo", "1.96: down, empty, 36% on S, 34% on Mo, 31% on Te"], "r²SCAN+rVV10 with spin–orbit coupling": ["0.08: empty", "1.49: empty", "1.60: empty"]}, "charge_correction_eV": 0.9, "nearest_atoms": ["Te 0.00 0.00 3.89", "S -0.08 0.05 1.51", "S 1.48 -2.68 1.56", "S 3.06 0.07 1.56", "S -1.69 -2.69 1.56", "S 1.48 2.81 1.56", "S -3.28 0.06 1.57", "S -1.69 2.82 1.57"]}, {"charge": 0, "method": "HSE06", "net_spin_μB": 0, "structure": "One Te lies 2.30 Å beyond the sheet's outer plane of atoms, in line with a site of S along the normal, with 1 S at 2.33 Å.", "Bader_charges_e": ["Te +0.08"], "one_electron_levels_in_the_gap_eV": {"HSE06": ["0.43 (×2): filled, 71% on Te, 16% on S, 14% on Mo"], "r²SCAN+rVV10 with spin–orbit coupling": ["0.14 (×2): filled", "0.54 (×2): filled"]}, "nearest_atoms": ["Te 0.00 0.00 3.85", "S 0.00 0.00 1.52", "S 1.57 -2.73 1.55", "S 3.15 0.01 1.55", "S 1.58 2.73 1.55", "S -1.57 -2.73 1.55", "S -1.58 2.73 1.55", "S -3.15 0.01 1.55"]}, {"charge": -1, "method": "HSE06", "net_spin_μB": 1, "structure": "One Te lies 2.45 Å beyond the sheet's outer plane of atoms, in line with a site of S along the normal, with 1 S at 2.40 Å.", "largest_moments_μB": ["Te 0.24", "Mo 0.10", "Mo 0.09", "Mo 0.08", "S 0.06"], "Bader_charges_e": ["Te -0.15"], "one_electron_levels_in_the_gap_eV": {"HSE06": ["0.77 (×2): up, filled, 76% on Te, 14% on S, 10% on Mo", "2.00: up, filled, 43% on Mo, 37% on S, 20% on Te", "0.86 (×2): down, filled, 76% on Te, 14% on S, 10% on Mo"], "r²SCAN+rVV10 with spin–orbit coupling": ["0.41: filled", "0.48: filled", "0.83: filled", "0.90: filled", "1.71: filled"]}, "charge_correction_eV": 0.89, "nearest_atoms": ["Te 0.00 0.00 4.00", "S -0.01 0.00 1.60", "S 3.13 0.01 1.55", "S 1.56 -2.72 1.55", "S 1.56 2.73 1.55", "S -1.58 -2.72 1.55", "S -1.59 2.73 1.55", "S -3.16 0.01 1.55"]}], "run_times": ["r²SCAN+rVV10 single point in our DFT code (48 atoms): 16 s on 4 vCPUs (AMD EPYC).", "r²SCAN+rVV10 rough relaxations of the search, up to eight in turn, in our DFT code, 13 runs (49 atoms): 135 to 2,821 s each on 4 vCPUs (AMD EPYC, Intel Xeon).", "relaxations with a learned potential, and not DFT (49 atoms): 4 s on one shared H100.", "relaxations with the learned potential PET-MAD, and not DFT (49 atoms): 89 s on 16 vCPUs (AMD EPYC).", "r²SCAN+rVV10 single point in our DFT code, 6 runs (108 to 109 atoms): 25 to 180 s each on 16 vCPUs (AMD EPYC, Intel Xeon).", "r²SCAN+rVV10 relaxation in our DFT code, 8 runs (109 atoms): 44 to 268 s each on 16 vCPUs (AMD EPYC, Intel Xeon).", "HSE06 single point in our DFT code (108 atoms): 13 s on one H200.", "HSE06 relaxation in our DFT code, 8 runs (109 atoms): 12 to 30 s each on one H100.", "HSE06 search for a lower electronic state in our DFT code, 5 runs (109 atoms): 35 to 222 s each on one H100.", "r²SCAN+rVV10 search for a lower electronic state in our DFT code, 5 runs (109 atoms): 239 to 1,099 s each on 16 vCPUs (AMD EPYC, Intel Xeon).", "screened hybrid single point in our DFT code (108 atoms): 22 s on one H200.", "screened hybrid single point with a search for a lower electronic state in our DFT code, 4 runs (109 atoms): 33 to 107 s each on one H100.", "rev-vdW-DF2 single point in our DFT code (108 atoms): 21 s on 16 vCPUs (AMD EPYC).", "rev-vdW-DF2 relaxation with a search for a lower electronic state in our DFT code, 4 runs (109 atoms): 61 to 318 s each on 16 vCPUs (AMD EPYC, Intel Xeon).", "r²SCAN+rVV10 spin–orbit single point in our DFT code (108 atoms): 10 s on one H200.", "r²SCAN+rVV10 spin–orbit single point with a search for a lower electronic state in our DFT code, 4 runs (109 atoms): 16 to 41 s each on one H100."]}